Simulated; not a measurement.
{"formula": "CaAuAl4", "space_group": "Cmcm", "property": "relaxed structure and formation energy", "method": {"name": "r²SCAN", "program": "our DFT code", "known_error": "On alloys and other crystals with few anions or none in our tests, it missed measured formation enthalpies by 0.05 eV per atom and volumes by 1.5% on average. Its competing phases and elements may have used any of our builds. Put on one zero, their energies agreed within 0.13 meV per atom in nine of ten, but about one magnetic run in fifty ended in another state."}, "notes": ["A learned potential took the relaxation's first steps, and DFT finished it. No distortion of lower symmetry was looked for, except any that an order of spins or orbitals brings, so the crystal may be unstable against one.", "The values with spin–orbit coupling rest on a further run, with no atom moved. All the others leave it out. In our tests on six compounds, our DFT code and VASP differed by 0.01 eV per atom on average in the coupling's effect on the formation energy.", "The hull is built from a list of measured and predicted phases of these elements, in the same method. Most of those were relaxed by a learned potential and then loosely by DFT, which in a few left the potential's cell as it was.", "In our tests the cohesive energies of 22 transition metals missed by 0.4 eV per atom on average, and a compound carries its elements' errors in proportion.", "The states at the Fermi level are averaged over about 0.1 eV.", "A label such as Al1 counts that element's sites, in the structure's order.", "The formation energy is relative to fcc Ca, fcc Au and fcc Al.", "Our list of phases has no other structure of this formula, so none was compared."], "structure": {"cell": {"a": 4.237, "b": 15.651, "c": 6.945}, "sites": [["Ca", "4c", 0, 0.3776, 0.25], ["Au", "4c", 0, 0.7272, 0.25], ["Al", "4a", 0, 0, 0], ["Al", "4c", 0, 0.5658, 0.25], ["Al", "8f", 0, 0.1779, 0.054]], "relaxed_in": "r²SCAN", "before_relaxation": {"source": "a calculated one from the Alexandria database", "space_group": "Cmcm", "cell": {"a": 4.287, "b": 15.75, "c": 6.944}, "sites": [["Ca", "4c", 0, 0.3774, 0.25], ["Au", "4c", 0, 0.7265, 0.25], ["Al", "4a", 0, 0, 0], ["Al", "4c", 0, 0.5643, 0.25], ["Al", "8f", 0, 0.1763, 0.0538]]}}, "values": {"formation_energy_eV_per_atom": -0.397, "energy_above_hull_meV_per_atom": 56, "cohesive_energy_eV_per_atom": 3.71, "band_gap_eV": 0.0, "states_at_fermi_level_per_eV_per_atom": 0.24, "unenhanced_sommerfeld_coefficient_mJ_per_K2_per_mol_of_atoms": 0.57, "density_g_per_cm3": 4.98, "volume_Å3_per_atom": 19.19, "magnetic_order": "none", "formation_energy_with_spin_orbit_eV_per_atom": -0.416, "band_gap_with_spin_orbit_eV": 0.0, "states_at_fermi_level_with_spin_orbit_per_eV_per_atom": 0.24, "dimensions_of_bonding": 3, "is_polar": false, "nearest_neighbours_Å": {"Au–Al": 2.52, "Al–Al": 2.72, "Ca–Al": 2.95}, "neighbours": {"Ca": "13 Al at 2.95 to 3.58 Å and 2 Au at 3.17 Å", "Au": "7 Al (1 at 2.52, 2 at 2.58 and 4 at 2.63 Å) and 2 Ca at 3.17 Å", "Al1": "6 Al (2 at 2.81 and 4 at 2.93 Å) and 4 Ca at 3.34 Å", "Al2": "1 Au at 2.52 Å, 8 Al (4 at 2.93 and 4 at 3.07 Å) and 3 Ca (1 at 2.95 and 2 at 3.58 Å)", "Al3": "3 Au (1 at 2.58 and 2 at 2.63 Å), 6 Al at 2.72 to 3.19 Å and 3 Ca (2 at 3.11 and 1 at 3.41 Å)"}, "lowest_mixture_of_other_formulas": [{"formula": "Ca2AuAl7", "space_group": "P4mm", "share_of_atoms": 0.556, "formation_energy_eV_per_atom": -0.399, "structure_is_by_analogy": true}, {"formula": "CaAuAl3", "space_group": "I4mm", "share_of_atoms": 0.278, "formation_energy_eV_per_atom": -0.54, "structure_is_from": "the Materials Project"}, {"formula": "AuAl2", "space_group": "Fm-3m", "share_of_atoms": 0.167, "formation_energy_eV_per_atom": -0.483, "structure_is_from": "the Materials Project"}], "energy_above_that_mixture_meV_per_atom": 56}, "notes_on_the_results": {"notes": ["No moments survive from a start with parallel spins."]}, "run_times": {"relaxation_and_ground_state": ["The learned potential PET-MAD, first guess at the structure, which DFT may not use (12 atoms): 13 s on 4 vCPUs (AMD EPYC).", "Our DFT code, r²SCAN single point, 3 runs (12 atoms): from 11 s (48 k-points, spin-polarised) to 19 s (160 k-points, spin-polarised, light settings) on 4 vCPUs (AMD EPYC), summing to 42 s.", "Our DFT code, r²SCAN single point (12 atoms, 384 k-points): 6 s on 16 vCPUs (AMD EPYC).", "Our DFT code, r²SCAN relaxation, 2 runs (12 atoms, 5 steps): 9 s (162 k-points) and 13 s (384 k-points) on 16 vCPUs (AMD EPYC).", "Our DFT code, r²SCAN single point with band energies (12 atoms, 216 k-points, bands at 208 k-points): 9 s on 16 vCPUs (AMD EPYC).", "Our DFT code, r²SCAN single point with density of states (12 atoms, 135 k-points, 1,080-point k-mesh for the density of states): 9 s on 16 vCPUs (AMD EPYC).", "Our DFT code, r²SCAN+SOC single point with density of states (12 atoms, 135 k-points, 1,080-point k-mesh for the density of states): 22 s on 16 vCPUs (AMD EPYC).", "Together these used 22 vCPU-minutes."]}}